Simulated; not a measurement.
{"formula": "C14H8Cl4N2OS", "space_group": "P-1", "property": "orbital make-up of the electronic states", "method": {"name": "r²SCAN+rVV10, with Löwdin's projections of the states", "program": "our DFT code", "known_error": "In our tests on 61 crystals, our DFT code and VASP agreed within 0.05 eV on a centre and 1 point on a share nine times in ten, but another choice of orbitals often changes a share by 10 to 60% of itself, and typically moves a centre by 0.1 eV, or by 0.3 for an early metal's d and 0.7 for a metal's p."}, "notes": ["Our DFT code projects the states on free atoms' orbitals, made orthogonal by Löwdin's method, and our own script averages over energy, so counts and shares are approximate.", "A shell's centre is the mean energy of the middle 80% of its filled states, over all its element's atoms, and its marks are the means around their 10% and 90% points. Its count includes its share of the bonds, so a formally empty shell has one too.", "Energies are from the valence-band top, and states are counted down to −12 eV. A shell may have gaps between its marks, so its centre is a mean and needn't be a level. Weight in a distant band can pull a mark far out, and the centre too.", "The shares of the highest filled and the lowest empty state are means over any states that are degenerate with them. Those within 0.3 eV can differ, since a flatter band nearby can outweigh that state.", "The rest of the states lies in shells that aren't named, such as most elements' outer s, or in no orbital, as between the atoms.", "The remaining notes are on the crystal's structure and ground state.", "In a crystal of molecules, the gap in r²SCAN+rVV10 was typically 35 to 45% narrower than by G₀W₀ in our tests."], "caution": "Some of these results are doubtful; see the notes after them.", "structure": {"cell": {"a": 6.906, "b": 10.769, "c": 10.792, "alpha": 99.6, "beta": 95.39, "gamma": 106.91}, "sites": [["C", "2i", 0.0081, 0.2537, 0.107], ["C", "2i", 0.0112, 0.0228, 0.3404], ["C", "2i", 0.0233, 0.3862, 0.151], ["C", "2i", 0.0321, 0.8665, 0.5988], ["C", "2i", 0.1202, 0.2363, 0.4828], ["C", "2i", 0.1465, 0.5737, 0.8807], ["C", "2i", 0.1715, 0.8369, 0.9615], ["C", "2i", 0.2082, 0.0134, 0.3644], ["C", "2i", 0.2169, 0.4821, 0.2278], ["C", "2i", 0.3176, 0.2285, 0.5021], ["C", "2i", 0.3275, 0.662, 0.9501], ["C", "2i", 0.3388, 0.7938, 0.9885], ["C", "2i", 0.3466, 0.6042, 0.4505], ["C", "2i", 0.3608, 0.1161, 0.4446], ["H", "2i", 0.0643, 0.4716, 0.3825], ["H", "2i", 0.0863, 0.3231, 0.5295], ["H", "2i", 0.1842, 0.8584, 0.6185], ["H", "2i", 0.1778, 0.9388, 0.9943], ["H", "2i", 0.4555, 0.6269, 0.9726], ["H", "2i", 0.4794, 0.8641, 0.0425], ["H", "2i", 0.4552, 0.3659, 0.6748], ["H", "2i", 0.5132, 0.1087, 0.4623], ["O", "2i", 0.3713, 0.5256, 0.1818], ["N", "2i", 0.202, 0.5142, 0.3546], ["N", "2i", 0.4752, 0.3327, 0.5839], ["S", "2i", 0.2913, 0.6238, 0.599], ["Cl", "2i", 0.1279, 0.4082, 0.8347], ["Cl", "2i", 0.1764, 0.0989, 0.7679], ["Cl", "2i", 0.2196, 0.2025, 0.1384], ["Cl", "2i", 0.2673, 0.8759, 0.2945]], "relaxed_in": "r²SCAN+rVV10", "starting_structure": "a measured one from the Crystallography Open Database"}, "values": {"filled_shells": {"C 2p": {"electrons_per_atom": 2.6, "centre_eV": -5.29, "lower_mark_eV": -9.9, "upper_mark_eV": -1.1}, "H 1s": {"electrons_per_atom": 0.6, "centre_eV": -6.43, "lower_mark_eV": -10.2, "upper_mark_eV": -3.8}, "O 2p": {"electrons_per_atom": 4.6, "centre_eV": -3.88, "lower_mark_eV": -7.3, "upper_mark_eV": -1.3}, "N 2p": {"electrons_per_atom": 3.7, "centre_eV": -6.32, "lower_mark_eV": -10.7, "upper_mark_eV": -1.3}, "S 3p": {"electrons_per_atom": 4.4, "centre_eV": -1.23, "lower_mark_eV": -4.8, "upper_mark_eV": 0.0}, "Cl 3p": {"electrons_per_atom": 5.0, "centre_eV": -3.36, "lower_mark_eV": -6.7, "upper_mark_eV": -1.4}}, "shares_within_0.3_eV_of_the_valence_band_top_percent": {"S 3p": 62, "C 2p": 20, "N 2p": 9, "Cl 3p": 6, "O 2p": 2, "the rest": 2}, "shares_within_0.3_eV_of_the_conduction_band_bottom_percent": {"C 2p": 60, "O 2p": 13, "S 3p": 12, "N 2p": 7, "Cl 3p": 1, "H 1s": 1, "the rest": 6}, "shares_of_the_highest_filled_state_percent": {"S 3p": 62, "C 2p": 22, "Cl 3p": 7, "N 2p": 7, "O 2p": 1, "the rest": 2}, "shares_of_the_lowest_empty_state_percent": {"C 2p": 64, "S 3p": 11, "O 2p": 10, "N 2p": 7, "Cl 3p": 2, "the rest": 6}}, "ground_state": {"method": "r²SCAN+rVV10", "program": "our DFT code", "energy_above_hull_meV_per_atom": 272, "magnetic_order": "none"}, "notes_on_the_results": {"notes": ["What a shell has below the lowest energy that is counted, as in the 2s bands of N, O and F, is left out, so its count can be short. That limit may run through a band here, so the marks and centres of H 1s and N 2p may depend on it.", "The remaining notes are on the crystal's structure and ground state.", "Its volume ends 5% smaller than in the measured structure from which it began. The calculation leaves out thermal and zero-point expansion."]}, "run_times": {"this_property": ["Our DFT code, r²SCAN+rVV10 single point with density of states (60 atoms, 36 k-points, 324-point k-mesh for the density of states): 3.4 min on 16 vCPUs (AMD EPYC)."]}}